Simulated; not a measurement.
{"formula": "BaHo2ZnO5", "space_group": "Pnma", "property": "dielectric response", "method": {"name": "r²SCAN perturbation theory, at 0 K", "program": "our DFT code", "known_error": "In our tests against measurements, in r²SCAN, electronic permittivities of main-group and closed-shell compounds were typically 4% too high (65 crystals), and static ones under 20 were 4% off (85, mostly measured at room temperature); in oxides with 4f in the core, three electronic ones were within 7% and four static ones under 30 were 1 to 22% off."}, "notes": ["The indices and the reflectance, at normal incidence, hold well below the gap and above the vibrations, and the polarisability is by Clausius and Mossotti's relation. A single permittivity is a mean over directions, and the single index and the reflectance follow from the mean electronic permittivity. The principal indices are listed lowest first, and the birefringence is their spread.", "Tensors have x along a and y in the plane of a and b, and a Born tensor is that of the atom at its site's listed position, with a row for each direction of the field. An element's sites are numbered in the structure's order.", "The listed frequencies are harmonic, at Γ and transverse, with each degenerate set given once. Stability away from Γ wasn't calculated.", "The remaining notes are on the crystal's structure and ground state.", "Ho is calculated as trivalent, with its 4f electrons held in the core, so their moment and levels are left out. Its PAW file is pslibrary's, regenerated with an added f projector that was set by agreement with VASP.", "The gap in r²SCAN is usually too narrow, but the 4f levels that are left out, above all Pr's and Tb's, can really lie inside a wide gap, and make the real one narrower still."], "structure": {"cell": {"a": 12.267, "b": 5.682, "c": 7.028}, "sites": [["Ba", "4c", 0.1005, 0.25, 0.0775], ["Ho", "4c", 0.2079, 0.25, 0.6205], ["Ho", "4c", 0.4255, 0.25, 0.9006], ["Zn", "4c", 0.3492, 0.25, 0.309], ["O", "4c", 0.3988, 0.25, 0.5758], ["O", "8d", 0.0658, 0.5021, 0.6651], ["O", "8d", 0.2247, 0.0008, 0.3594]], "relaxed_in": "r²SCAN", "starting_structure": "a measured one from the Crystallography Open Database"}, "values": {"static_permittivity": 18.6, "electronic_permittivity": 4.21, "ionic_permittivity": 14.4, "refractive_index": 2.05, "principal_refractive_indices": [2.042, 2.052, 2.062], "birefringence": 0.02, "reflectance_below_the_gap": 0.119, "electronic_polarisability_Å3_per_formula_unit": 15.1, "static_permittivity_tensor": [[17.7, 0, 0], [0, 20.2, 0], [0, 0, 18.0]], "electronic_permittivity_tensor": [[4.25, 0, 0], [0, 4.21, 0], [0, 0, 4.17]], "born_charges_e": [{"site": "Ba", "mean": 2.78, "tensor": [[2.86, 0, 0.14], [0, 2.89, 0], [0.1, 0, 2.58]]}, {"site": "Ho1", "mean": 3.7, "tensor": [[3.63, 0, -0.09], [0, 3.71, 0], [-0.1, 0, 3.75]]}, {"site": "Ho2", "mean": 3.81, "tensor": [[3.95, 0, 0], [0, 3.68, 0], [0.09, 0, 3.79]]}, {"site": "Zn", "mean": 2.08, "tensor": [[2.02, 0, -0.3], [0, 2.33, 0], [-0.29, 0, 1.89]]}, {"site": "O1", "mean": -2.49, "tensor": [[-2.56, 0, -0.04], [0, -2.07, 0], [-0.03, 0, -2.83]]}, {"site": "O2", "mean": -2.43, "tensor": [[-2.57, -0.12, -0.16], [-0.16, -2.6, -0.03], [-0.09, 0.01, -2.13]]}, {"site": "O3", "mean": -2.5, "tensor": [[-2.38, -0.27, 0.16], [-0.26, -2.67, -0.44], [0.17, -0.41, -2.46]]}], "infrared_active_frequencies_cm-1": [73, 90, 97, 99, 101, 113, 122, 136, 142, 142, 153, 155, 173, 174, 183, 190, 222, 241, 254, 274, 277, 277, 280, 296, 322, 346, 349, 358, 382, 397, 404, 435, 460, 490, 508, 550, 564, 587, 592, 607], "permittivity_that_each_adds": [0.16, 0.36, 0.2, 1.11, 1.2, 0.06, 0.0, 0.0, 0.02, 0.0, 0.28, 0.41, 0.01, 0.14, 0.14, 0.45, 1.93, 0.02, 0.09, 0.69, 1.92, 0.81, 0.38, 1.95, 0.9, 0.16, 0.7, 0.0, 0.05, 0.03, 0.01, 0.09, 0.11, 0.01, 0.0, 0.0, 0.0, 0.01, 0.01, 0.0], "other_optical_frequencies_cm-1": [55, 61, 62, 77, 86, 93, 97, 100, 105, 108, 115, 116, 118, 121, 123, 133, 135, 139, 140, 148, 157, 160, 161, 175, 183, 191, 191, 194, 205, 206, 226, 239, 248, 262, 269, 270, 274, 286, 290, 296, 304, 309, 315, 348, 353, 355, 356, 361, 389, 390, 396, 418, 429, 435, 455, 459, 468, 472, 482, 507, 525, 538, 579, 593, 610], "highest_polar_longitudinal_frequency_cm-1": 608}, "measured": ["Measured: static permittivity 17.2 (ceramic, at 9.8 GHz)."], "ground_state": {"method": "r²SCAN", "program": "our DFT code", "energy_above_hull_meV_per_atom": 0, "magnetic_order_without_4f_moments": "none"}, "notes_on_the_results": {"notes": ["Of the 14.4 that the ions add to the mean permittivity, 1.95 comes from the vibration at 296 cm⁻¹ (kinetic energy 80% O and 14% Zn), 1.93 from that at 222 cm⁻¹ (90% O) and 1.92 from that at 277 cm⁻¹ (79% O and 13% Ho). The lowest vibration that adds 0.1 or more is at 73 cm⁻¹ (71% Ba and 25% Ho), and adds 0.16. The polar vibrations' mean frequency, weighted by what each adds and taken over inverse squares, is 168 cm⁻¹.", "The lowest optical vibration's kinetic energy is 53% Ho, 21% Ba and 18% O, and the highest one's 99% O.", "The structure's symmetry forbids piezoelectricity."]}, "run_times": {"this_property": ["Our DFT code, r²SCAN DFPT Γ-point phonons, permittivity and Born charges with their ground state (36 atoms, 24 k-points, 96-point k-mesh for the field's response in a reduced basis): 17 min on 16 vCPUs (AMD EPYC)."]}}